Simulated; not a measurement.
{"formula": "Mg8ZnN6", "space_group": "P6_3/mcm", "property": "infrared spectrum", "method": {"name": "r²SCAN, from the harmonic vibrations at Γ and the Born charges", "program": "dft", "known_error": "In our tests of r²SCAN on 200 measured infrared and Raman lines of 41 crystals, half of the frequencies were within 1.6% and nine in ten within 7%, soft ones worst, but no intensity was compared with a measurement."}, "notes": ["By symmetry, the optical modes are 3A1g + 5E1g + 9E2g, seen in Raman spectra alone; 6A2u + 9E1u, seen in infrared spectra alone; and 2A1u + 3A2g + 3B1g + 5B1u + 5B2g + 2B2u + 6E2u, seen in neither.", "Only a few kinds of bond are examined in naming a mode's motion, so it may also stretch others.", "The lines are at their harmonic, transverse frequencies, and a negative one is imaginary. Stability away from Γ wasn't calculated. Intensities are areas, averaged over directions and for a mole of the formula as it's written. A relative one has the largest as 100, and is null where symmetry forbids the line. Brackets give the direction of the field that is absorbed. Only the main shares of the kinetic energy are given.", "The remaining notes are on the crystal's structure and ground state.", "The gap in r²SCAN is typically 20 to 30% too narrow, by our tests."], "caution": "Some of these results are doubtful; see the notes after them.", "structure": {"cell": {"a": 5.941, "c": 12.168}, "sites": [["Mg", "4c", "1/3", "2/3", 0.25], ["Mg", "12k", 0.3288, 0, 0.0796], ["Zn", "2a", 0, 0, 0.25], ["N", "2b", 0, 0, 0], ["N", "4d", "1/3", "2/3", 0], ["N", "6g", 0.3304, 0, 0.25]], "relaxed_in": "r²SCAN", "starting_structure": "a calculated one from the Alexandria database"}, "values": {"infrared_active_lines": 15, "strongest_line_cm-1": 406, "its_intensity_km_per_mol": 4130, "total_intensity_km_per_mol": 11874, "highest_polar_longitudinal_frequency_cm-1": 718, "lines": [{"frequency_cm-1": -8, "symmetry": "B1g", "relative_intensity": null, "raman_active": false, "kinetic_energy": "Mg 88%"}, {"frequency_cm-1": 96, "symmetry": "A2u (∥ c)", "relative_intensity": 2, "raman_active": false, "kinetic_energy": "Mg 53%, Zn 41%"}, {"frequency_cm-1": 122, "symmetry": "E2g", "relative_intensity": null, "raman_active": true, "kinetic_energy": "Zn 57%, Mg 24%, N 19%"}, {"frequency_cm-1": 130, "symmetry": "B2g", "relative_intensity": null, "raman_active": false, "kinetic_energy": "Zn 94%"}, {"frequency_cm-1": 133, "symmetry": "E2u", "relative_intensity": null, "raman_active": false, "kinetic_energy": "Mg 77%, N 23%"}, {"frequency_cm-1": 171, "symmetry": "E1u (⊥ c)", "relative_intensity": 0, "raman_active": false, "kinetic_energy": "Zn 57%, Mg 32%"}, {"frequency_cm-1": 175, "symmetry": "A2u (∥ c)", "relative_intensity": 22, "raman_active": false, "kinetic_energy": "Mg 35%, N 32%, Zn 32%"}, {"frequency_cm-1": 176, "symmetry": "A1u", "relative_intensity": null, "raman_active": false, "kinetic_energy": "Mg 100%"}, {"frequency_cm-1": 201, "symmetry": "B2g", "relative_intensity": null, "raman_active": false, "kinetic_energy": "Mg 92%"}, {"frequency_cm-1": 209, "symmetry": "E1u (⊥ c)", "relative_intensity": 2, "raman_active": false, "kinetic_energy": "Mg 81%, N 19%"}, {"frequency_cm-1": 214, "symmetry": "E2g", "relative_intensity": null, "raman_active": true, "kinetic_energy": "Mg 72%"}, {"frequency_cm-1": 234, "symmetry": "E2u", "relative_intensity": null, "raman_active": false, "kinetic_energy": "Mg 91%"}, {"frequency_cm-1": 238, "symmetry": "A2g", "relative_intensity": null, "raman_active": false, "kinetic_energy": "Mg 97%"}, {"frequency_cm-1": 239, "symmetry": "B1u", "relative_intensity": null, "raman_active": false, "kinetic_energy": "Mg 77%, N 23%"}, {"frequency_cm-1": 248, "symmetry": "B1u", "relative_intensity": null, "raman_active": false, "kinetic_energy": "Mg 79%, N 21%"}, {"frequency_cm-1": 252, "symmetry": "E1g", "relative_intensity": null, "raman_active": true, "kinetic_energy": "Mg 90%"}, {"frequency_cm-1": 276, "symmetry": "E2g", "relative_intensity": null, "raman_active": true, "kinetic_energy": "Mg 77%, Zn 19%"}, {"frequency_cm-1": 278, "symmetry": "B1g", "relative_intensity": null, "raman_active": false, "kinetic_energy": "Mg 72%, N 28%", "motion": "stretches Mg–N"}, {"frequency_cm-1": 279, "symmetry": "A2u (∥ c)", "relative_intensity": 6, "raman_active": false, "kinetic_energy": "Mg 87%"}, {"frequency_cm-1": 289, "symmetry": "E1g", "relative_intensity": null, "raman_active": true, "kinetic_energy": "Mg 100%"}, {"frequency_cm-1": 298, "symmetry": "E2g", "relative_intensity": null, "raman_active": true, "kinetic_energy": "Mg 94%"}, {"frequency_cm-1": 312, "symmetry": "A2g", "relative_intensity": null, "raman_active": false, "kinetic_energy": "N 98%", "motion": "stretches Mg–N"}, {"frequency_cm-1": 313, "symmetry": "E1u (⊥ c)", "relative_intensity": 3, "raman_active": false, "kinetic_energy": "Mg 75%"}, {"frequency_cm-1": 348, "symmetry": "E1g", "relative_intensity": null, "raman_active": true, "kinetic_energy": "Mg 84%, N 16%"}, {"frequency_cm-1": 348, "symmetry": "B1u", "relative_intensity": null, "raman_active": false, "kinetic_energy": "N 93%", "motion": "stretches Mg–N"}, {"frequency_cm-1": 352, "symmetry": "E1u (⊥ c)", "relative_intensity": 4, "raman_active": false, "kinetic_energy": "Mg 87%"}, {"frequency_cm-1": 363, "symmetry": "E2u", "relative_intensity": null, "raman_active": false, "kinetic_energy": "Mg 79%, N 21%"}, {"frequency_cm-1": 364, "symmetry": "B2u", "relative_intensity": null, "raman_active": false, "kinetic_energy": "Mg 97%"}, {"frequency_cm-1": 370, "symmetry": "B2g", "relative_intensity": null, "raman_active": false, "kinetic_energy": "Mg 81%"}, {"frequency_cm-1": 370, "symmetry": "A1g", "relative_intensity": null, "raman_active": true, "kinetic_energy": "Mg 98%"}, {"frequency_cm-1": 370, "symmetry": "A2u (∥ c)", "relative_intensity": 2, "raman_active": false, "kinetic_energy": "N 91%"}, {"frequency_cm-1": 381, "symmetry": "B1g", "relative_intensity": null, "raman_active": false, "kinetic_energy": "N 60%, Mg 40%"}, {"frequency_cm-1": 384, "symmetry": "E2g", "relative_intensity": null, "raman_active": true, "kinetic_energy": "Mg 91%"}, {"frequency_cm-1": 406, "symmetry": "E2u", "relative_intensity": null, "raman_active": false, "kinetic_energy": "N 77%, Mg 23%", "motion": "stretches Mg–N"}, {"frequency_cm-1": 406, "symmetry": "E1u (⊥ c)", "relative_intensity": 100, "raman_active": false, "kinetic_energy": "N 77%, Mg 23%", "motion": "stretches Mg–N"}, {"frequency_cm-1": 428, "symmetry": "A1u", "relative_intensity": null, "raman_active": false, "kinetic_energy": "Mg 100%"}, {"frequency_cm-1": 434, "symmetry": "B2g", "relative_intensity": null, "raman_active": false, "kinetic_energy": "Mg 92%"}, {"frequency_cm-1": 439, "symmetry": "E2g", "relative_intensity": null, "raman_active": true, "kinetic_energy": "Mg 81%"}, {"frequency_cm-1": 456, "symmetry": "A2u (∥ c)", "relative_intensity": 39, "raman_active": false, "kinetic_energy": "Mg 52%, N 48%", "motion": "stretches Mg–N"}, {"frequency_cm-1": 464, "symmetry": "E1u (⊥ c)", "relative_intensity": 0, "raman_active": false, "kinetic_energy": "Mg 89%"}, {"frequency_cm-1": 478, "symmetry": "E1g", "relative_intensity": null, "raman_active": true, "kinetic_energy": "N 95%", "motion": "stretches Mg–N"}, {"frequency_cm-1": 491, "symmetry": "A1g", "relative_intensity": null, "raman_active": true, "kinetic_energy": "Mg 100%"}, {"frequency_cm-1": 494, "symmetry": "E2g", "relative_intensity": null, "raman_active": true, "kinetic_energy": "N 91%", "motion": "stretches Mg–N"}, {"frequency_cm-1": 498, "symmetry": "E2u", "relative_intensity": null, "raman_active": false, "kinetic_energy": "N 91%", "motion": "stretches Mg–N"}, {"frequency_cm-1": 509, "symmetry": "E1u (⊥ c)", "relative_intensity": 5, "raman_active": false, "kinetic_energy": "N 96%", "motion": "stretches Mg–N"}, {"frequency_cm-1": 549, "symmetry": "B1u", "relative_intensity": null, "raman_active": false, "kinetic_energy": "N 63%, Mg 37%", "motion": "stretches Mg–N"}, {"frequency_cm-1": 551, "symmetry": "E1g", "relative_intensity": null, "raman_active": true, "kinetic_energy": "N 79%, Mg 21%", "motion": "stretches Mg–N"}, {"frequency_cm-1": 553, "symmetry": "E2u", "relative_intensity": null, "raman_active": false, "kinetic_energy": "N 79%, Mg 21%", "motion": "stretches Mg–N"}, {"frequency_cm-1": 564, "symmetry": "A2u (∥ c)", "relative_intensity": 29, "raman_active": false, "kinetic_energy": "N 92%", "motion": "stretches Mg–N"}, {"frequency_cm-1": 589, "symmetry": "A2g", "relative_intensity": null, "raman_active": false, "kinetic_energy": "N 100%", "motion": "stretches Mg–N"}, {"frequency_cm-1": 597, "symmetry": "B2u", "relative_intensity": null, "raman_active": false, "kinetic_energy": "N 97%", "motion": "stretches Mg–N"}, {"frequency_cm-1": 605, "symmetry": "E1u (⊥ c)", "relative_intensity": 64, "raman_active": false, "kinetic_energy": "N 70%, Mg 27%"}, {"frequency_cm-1": 605, "symmetry": "E2g", "relative_intensity": null, "raman_active": true, "kinetic_energy": "N 70%, Mg 27%"}, {"frequency_cm-1": 608, "symmetry": "B1u", "relative_intensity": null, "raman_active": false, "kinetic_energy": "N 100%", "motion": "stretches Zn–N"}, {"frequency_cm-1": 615, "symmetry": "A1g", "relative_intensity": null, "raman_active": true, "kinetic_energy": "N 98%", "motion": "stretches Zn–N"}, {"frequency_cm-1": 666, "symmetry": "E2g", "relative_intensity": null, "raman_active": true, "kinetic_energy": "N 74%, Mg 25%", "motion": "stretches Mg–N"}, {"frequency_cm-1": 666, "symmetry": "E1u (⊥ c)", "relative_intensity": 10, "raman_active": false, "kinetic_energy": "N 74%, Mg 25%", "motion": "stretches Mg–N"}, {"frequency_cm-1": 670, "symmetry": "B2g", "relative_intensity": null, "raman_active": false, "kinetic_energy": "N 69%, Mg 31%", "motion": "stretches Mg–N"}]}, "ground_state": {"method": "r²SCAN", "program": "dft", "energy_above_hull_meV_per_atom": 51, "magnetic_order": "none"}, "notes_on_the_results": {"notes": ["The Born charges, as means over directions and each element's atoms, are 1.75 for Mg, 1.80 for Zn and −2.64 for N. A line's dipole needn't follow from the mean Born charges, since their principal values run from 1.28 to 2.06 for Zn.", "The lowest vibration at Γ, at 8i cm⁻¹, is too near zero to tell whether the crystal would distort."]}, "run_times": {"this_property": ["r²SCAN DFPT Γ-point phonons, permittivity and Born charges with their ground state (30 atoms, 75 k-points, further k-points of its own for the field's response): 7 s on one H100 GPU."]}}